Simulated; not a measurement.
{"formula": "Tm3PbC", "space_group": "Pm-3m", "property": "vacancy", "of": {"defect": "Tm vacancy", "charge": 0}, "method": {"name": "r²SCAN supercell, relaxed in a fixed cell", "program": "our DFT code", "known_error": "In 25 pure metals the vacancy's energy was 0.3 eV from the measured one on average and up to 1.1 eV off; no alloy or metallic compound was checked, and of magnetic compounds only two oxides, whose O vacancies were 0.3 and 0.9 eV too high."}, "notes": ["It is in a supercell of 50 atoms that repeats every 10.7 Å.", "Its cell was run without spin, so no moment was looked for.", "The 4f electrons of Tm are held in the core, so their moments are left out, and their number can't change beside a vacancy.", "In the compound the chemical potential of Tm is at most its element's, and wherever it is lower, the vacancy costs less by as much.", "The values leave out spin–orbit coupling.", "The remaining notes are on the crystal's structure and ground state.", "Tm is calculated as trivalent, with its 4f electrons held in the core, so their moment and levels are left out. Its PAW file is pslibrary's, regenerated with an added f projector that was set by agreement with VASP.", "The ground state's values with spin–orbit coupling are our DFT code's without it, plus the changes that VASP finds in r²SCAN, since our DFT code can't add it with our PAW files that hold 4f electrons in the core."], "structure": {"cell": {"a": 4.803}, "sites": [["Tm", "3c", 0, 0.5, 0.5], ["Pb", "1a", 0, 0, 0], ["C", "1b", 0.5, 0.5, 0.5]], "relaxed_in": "r²SCAN", "starting_structure": "a calculated one from the Materials Project"}, "values": {"formation_energy_with_its_atom_put_in_its_element_eV": 1.57, "the_same_with_no_atom_moved_eV": 2.37, "element_as": "hcp Tm (space group P6_3/mmc, with weak ferromagnetic 5d moments in r²SCAN; another order or stacking of that metal may lie slightly lower)", "change_of_net_moment_without_4f_moments_muB": null}, "ground_state": {"method": "r²SCAN", "program": "our DFT code", "energy_above_hull_meV_per_atom": 0, "magnetic_order_without_4f_moments": "none"}, "notes_on_the_results": {"notes": ["Relaxing moves the nearest atoms: 2 C by 0.11 Å outwards.", "A learned potential (PET-OMat) gave DFT its first guess, and found no other low minimum by pushing the atoms around this vacancy.", "The remaining notes are on the crystal's structure and ground state.", "In r²SCAN the crystal came out without moments, but a metal with much Tm can have a lower state with weak 5d moments, as the element has. The crystal's height above the hull, if any, would then be slightly too high."]}, "run_times": {"this_property": ["The learned potential PET-OMat, relaxations of a supercell with a vacancy (49 atoms, 1 defect position): 23 s on 16 vCPUs (AMD EPYC).", "Our DFT code, r²SCAN relaxation in a fixed cell, 2 runs (18 k-points): 40 s (49 atoms, 4 steps) and 61 s (50 atoms, 5 steps) on 16 vCPUs (Intel Xeon).", "Our DFT code, r²SCAN single point, 3 runs: from 34 s (49 atoms, 18 k-points) to 3.5 min (49 atoms, 150 k-points) on 16 vCPUs (Intel Xeon), summing to 5.0 min.", "Our DFT code, r²SCAN single point (5 atoms, 180 k-points): 6 s on 4 vCPUs (Intel Xeon).", "Together these used 1.9 vCPU-hours.", "Its runs, timed or not, include those on the perfect crystal, but not any shared ones behind its element's energy."]}}